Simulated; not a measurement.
{"formula": "Ba3MgTa2O9", "space_group": "P-3m1", "property": "the gap and the moments in a hybrid functional", "method": {"name": "a hybrid functional, starting from the crystal as relaxed in r²SCAN", "program": "dft", "settings": {"hybrid": "B3LYP"}, "run_in": "B3LYP", "as_run": ["The DFT code calculated the crystal as relaxed in r²SCAN, with no atom moved, in B3LYP, which has 20% exact exchange at every range, with parameters fitted to molecules."], "in_general": "Bands and any moments are made self-consistent in the hybrid from the ground state's magnetic order, with atoms held and without spin–orbit coupling. The less a crystal screens, the more exact exchange it needs. In our tests against 125 nonmagnetic solids' measured gaps, HSE06 was mostly nearer where PBE0 gave under 5 eV, which averaged 0.5 too wide. PBE0 was nearer above. Beyond 6.5 eV both fell short. The DFT code gives the levels and the moments, and our own scripts find the band edges among them."}, "notes": ["The DFT code calculated the crystal as relaxed in r²SCAN, with no atom moved, in B3LYP, which has 20% exact exchange at every range, with parameters fitted to molecules."], "structure": {"cell": {"a": 5.781, "c": 7.102}, "sites": [["Ba", "1a", 0, 0, 0], ["Ba", "2d", "1/3", "2/3", 0.3363], ["Mg", "1b", 0, 0, 0.5], ["Ta", "2d", "1/3", "2/3", 0.823], ["O", "3e", 0.5, 0, 0], ["O", "6i", 0.1719, 0.8281, 0.6752]], "relaxed_in": "r²SCAN", "starting_structure": "a measured one from the Crystallography Open Database"}, "values": {"band_gap_by_B3LYP_in_eV": 5.25}, "notes_on_the_results": {"notes": ["Band gap (B3LYP): 5.25 eV, indirect, from A to Γ. The least direct gap is 5.42 eV, at Γ. r²SCAN's own gap is 3.89 eV, and its least direct gap is 4.07 eV."]}, "run_times": {"this_calculation": ["B3LYP single point with band energies (15 atoms, 36 k-points, bands at 2 k-points): 21 s on 16 vCPUs (AMD EPYC)."]}}